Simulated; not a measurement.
{"formula": "KLi2AcSb2", "space_group": "P-3m1", "property": "spin–orbit splittings at the band edges", "method": {"name": "r²SCAN with spin–orbit coupling", "program": "dft", "known_error": "In our tests on 11 semiconductors with no atom heavier than tellurium, r²SCAN's split-off energies were typically 5% under the measured ones (in Carrier and Wei, arXiv:cond-mat/0403409), while its gaps are usually too narrow, and its spin splittings have had only one test against measurement (Sakano et al., arXiv:1205.3005)."}, "notes": ["The bands, and so the gap, were made self-consistent with spin–orbit coupling, with no atom moved.", "The crystal has an inversion, which with time reversal keeps every level twofold, so no band's spins are split.", "The remaining notes are on the crystal's structure and ground state.", "Without spin–orbit coupling, a narrow gap in r²SCAN+rVV10 of a compound of Sb, Te, Hg or Tl can be too wide as well as too narrow.", "With spin–orbit coupling a gap in r²SCAN+rVV10 is usually too narrow, so it needn't be nearer the real one than the gap without."], "values": {"r²SCAN_gap_without_the_coupling_eV": 1.05, "r²SCAN_gap_with_the_coupling_eV": 0.86, "valence_top_at": "Γ", "conduction_bottom_at": "L", "valence_split_off_energy_eV": 0.63, "valence_spin_splitting_meV": 0, "valence_spin_splitting_coefficient_α_eV_Å": 0, "conduction_spin_splitting_meV": 0, "conduction_spin_splitting_coefficient_α_eV_Å": 0}, "structure": {"cell": {"a": 4.808, "c": 8.966}, "sites": [["K", "1a", 0, 0, 0], ["Li", "2d", "1/3", "2/3", 0.2363], ["Ac", "1b", 0, 0, 0.5], ["Sb", "2d", "1/3", "2/3", 0.725]], "relaxed_in": "r²SCAN+rVV10", "starting_structure": "a calculated one from the Alexandria database"}, "ground_state": {"method": "r²SCAN+rVV10", "program": "dft", "energy_above_hull_meV_per_atom": 0, "magnetic_order": "none"}, "notes_on_the_results": {"notes": ["Without the coupling, the valence edge at Γ has three levels within 132 meV. With it, the second pair of levels there lies 91 meV lower than the first, and the third 684 meV lower. That fits one threefold level which the crystal field has split, with a split-off energy of 628 meV, though the levels' orbitals weren't examined.", "Without the coupling, the conduction edge isn't a threefold level that lies clear of the other bands, so it gets no split-off energy."]}, "run_times": {"this_property": ["r²SCAN single point, 2 runs (6 atoms): 5 s (243 k-points) and 6 s (75 k-points) on 4 vCPUs.", "r²SCAN single point with band energies, 2 runs (6 atoms, 75 k-points): 8 s (bands at 22 k-points) and 13 s (bands at 69 k-points) on 4 vCPUs (Intel Xeon).", "r²SCAN+SOC single point with band energies (6 atoms, 75 k-points, with a search for the band edges over many further k-points): 44 s on 16 vCPUs (AMD EPYC).", "Together these used 14 vCPU-minutes."]}}